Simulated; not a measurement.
{"formula": "Ho2Re3Si5", "space_group": "P4/mnc", "property": "Bader charges", "method": {"name": "r²SCAN, with Bader's analysis of the density", "program": "our DFT code", "known_error": "In our tests on ten compounds of lanthanides with 4f in the core, our DFT code's charge on the lanthanide was 0.03 to 0.08 e higher than VASP's, and no other element's differed by more."}, "notes": ["Sites are numbered by element in the order of the structure's list, and are given only where an element's atoms differ by 0.05 e or more.", "A Bader charge is not an oxidation state: in a salt it's usually smaller, and in an alloy it also counts how the atoms share the space.", "Our own script averages the atoms' charges, and gives any maximum of the density on a bond between two like atoms of a non-metal or metalloid to those atoms.", "Electrons between the atoms, as in an electride, count as an atom's unless the density has a maximum there.", "The values leave out spin–orbit coupling.", "The remaining notes are on the crystal's structure and ground state.", "Ho is calculated as trivalent, with its 4f electrons held in the core, so their moment and levels are left out. Its PAW file is pslibrary's, regenerated with an added f projector that was set by agreement with VASP.", "The ground state's values with spin–orbit coupling are our DFT code's without it, plus the changes that VASP finds in r²SCAN, since our DFT code can't add it with our PAW files that hold 4f electrons in the core."], "values": {"mean_charges_e": {"Ho": 1.6, "Re": -0.84, "Si": -0.14}, "charges_of_unlike_sites_e": {"Re1": -0.76, "Re2": -0.87, "Si1": -0.42, "Si2": -0.1, "Si3": -0.04}, "mean_basin_volumes_Å3": {"Ho": 15.2, "Re": 19.5, "Si": 15.0}}, "structure": {"cell": {"a": 10.934, "c": 5.48}, "sites": [["Ho", "8h", 0.0782, 0.2376, 0], ["Re", "4d", 0, 0.5, 0.25], ["Re", "8h", 0.3528, 0.6242, 0], ["Si", "4e", 0, 0, 0.2444], ["Si", "8g", 0.1722, 0.6722, 0.25], ["Si", "8h", 0.1861, 0.4732, 0]], "relaxed_in": "r²SCAN", "starting_structure": "a calculated one from the Materials Project"}, "ground_state": {"method": "r²SCAN", "program": "our DFT code", "energy_above_hull_meV_per_atom": 0, "magnetic_order_without_4f_moments": "none"}, "run_times": {"this_property": ["Our DFT code, r²SCAN single point with Bader charges (40 atoms, 160 k-points): 2.0 min on 16 vCPUs (AMD EPYC)."]}}